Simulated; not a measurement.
{"material": "amorphous Zr₅₄Ta₂₇Hf₁₉ oxide", "nominal_atomic_percent": {"Hf": 6.06, "O": 68.1, "Ta": 8.61, "Zr": 17.22}, "how_its_cells_were_made": "The learned potential PET-MAD-S 1.6 cooled 6 melts of about 98 atoms (starting temperature 4100 to 4500 K) at 90 to 98 K/ps, with its pressure corrected to DFT's, to 45% of their starting temperature, and then to 300 K in a few ps. VASP, in r²SCAN+rVV10 without spin, then relaxed each glass's atoms and volume at 0 K. Springs kept the hot anions from pairing. So fast a quench leaves more disorder than a real glass has, and the composition may really crystallise or unmix.", "cell": "Number 2 of 6. One cell's values scatter about the glass's.", "atoms_in_the_cell": {"Hf": 6, "O": 66, "Ta": 8, "Zr": 17}, "structure": {"method": "A learned potential's quench, last relaxed in r²SCAN+rVV10 by our DFT code.", "cubic_cell_side_angstrom": 10.529, "positions_angstrom": {"Hf": [[0.07, 3.91, 7.4], [1.59, 9.84, 8.79], [4.82, 0.89, 5.69], [9.75, 8.22, 0.38], [9.6, 1.31, 9.4], [5.76, 9.22, 3.22]], "O": [[0.71, 0.47, 10.27], [3.66, 3.67, 7.53], [9.89, 10.47, 4.46], [9.95, 5.72, 4.69], [9.7, 4.79, 2.2], [3.72, 6.65, 8.76], [6.28, 7.3, 3.83], [6.18, 6.43, 9.0], [6.03, 9.11, 9.14], [6.44, 4.75, 6.22], [2.92, 2.56, 3.39], [8.91, 7.74, 2.27], [3.23, 7.88, 5.3], [0.3, 8.29, 5.73], [4.47, 5.14, 3.38], [6.41, 8.58, 1.33], [1.27, 8.52, 10.27], [0.03, 2.48, 3.25], [8.49, 8.04, 5.09], [10.33, 2.66, 0.36], [2.99, 0.74, 8.79], [1.0, 2.55, 8.5], [9.27, 0.84, 1.76], [8.81, 4.93, 6.94], [2.67, 2.18, 0.74], [5.78, 9.53, 5.32], [9.83, 7.55, 8.76], [5.06, 2.82, 4.87], [1.99, 5.22, 4.43], [5.32, 0.47, 0.92], [7.49, 10.22, 3.13], [7.61, 1.8, 10.2], [0.3, 9.4, 1.89], [8.74, 9.92, 10.23], [3.69, 9.24, 10.28], [1.62, 4.5, 2.06], [4.53, 4.31, 10.04], [9.81, 4.74, 9.35], [7.46, 5.18, 3.58], [1.3, 7.62, 3.42], [1.21, 5.6, 7.44], [0.36, 6.47, 0.46], [4.76, 10.15, 7.44], [3.03, 6.81, 0.7], [7.8, 7.38, 7.31], [7.21, 4.47, 0.91], [5.55, 7.13, 6.31], [7.75, 9.92, 7.06], [7.16, 2.1, 2.52], [8.99, 2.44, 7.73], [3.05, 1.55, 5.98], [4.98, 1.96, 9.47], [10.35, 10.38, 7.98], [6.22, 1.77, 6.94], [1.98, 4.61, 10.1], [1.84, 8.16, 7.76], [6.81, 3.99, 8.66], [0.8, 3.43, 5.58], [4.72, 0.47, 3.6], [2.55, 0.0, 2.09], [7.95, 2.82, 4.99], [8.2, 6.86, 0.1], [5.0, 3.14, 1.69], [3.82, 5.46, 5.93], [5.39, 6.19, 1.22], [4.02, 8.09, 2.96]], "Ta": [[4.71, 0.06, 9.41], [6.25, 8.83, 7.08], [0.41, 4.37, 3.71], [6.3, 3.26, 10.4], [0.18, 4.53, 0.61], [4.52, 6.74, 4.56], [3.83, 1.51, 2.17], [7.41, 3.14, 6.82]], "Zr": [[1.68, 6.68, 9.25], [7.31, 6.46, 1.9], [1.64, 6.85, 5.78], [10.03, 8.6, 3.77], [0.74, 1.08, 1.63], [8.23, 6.03, 8.81], [3.62, 4.93, 1.33], [8.8, 1.38, 3.7], [2.92, 2.84, 9.23], [2.24, 8.43, 1.86], [6.25, 3.58, 3.44], [5.0, 7.51, 10.29], [9.41, 8.76, 7.07], [7.99, 6.14, 5.35], [4.91, 5.34, 7.73], [3.08, 3.48, 5.37], [7.43, 0.16, 1.11]]}}, "density": {"method": "The volume that VASP's r²SCAN+rVV10 gave after the learned potential's quench.", "known_error": "It was 4% from the measured density (root mean square) in 45 oxide glasses and dense films.", "g_per_cm3": 7.29}, "thermal_conductivity": {"method": "Calculated by the harmonic theory of Allen and Feldman, in r²SCAN+rVV10 without spin, by our plane-wave PAW DFT code. That relaxed the cell's atoms again at its volume, to 0.003 eV/Å, and found its force constants by perturbation theory, at 500 eV and Γ. They were interpolated to 4×4×4 wavevectors, with the long-ranged forces of the Born charges. A mode's diffusivity sums its couplings to the others by the heat flux, and we gave that sum's delta function a Gaussian's standard deviation of 1.2 meV, which is four spacings of the lower half of the modes. The modes have Bose–Einstein statistics, and the structure is frozen at every temperature. Anharmonicity, the long free paths of sound waves, any electrons' heat and a film's interfaces are left out.", "known_error": "It usually reads low, and it failed its check on films. For about 55 bulk oxide glasses at room temperature, it gave a median 0.8 of the measured value, and 0.65 to 1.1 for eight in ten. About a quarter of those were measured as diffusivities, which we multiplied by our own heat capacities. For 19 oxide and nitride films the median was 0.8 too, but that range was 0.5 to 1.6, and it predicted the changes between one laboratory's films no better than assuming none. In–Zn and In–Ga–Zn oxides read 0.45 to 0.75, and no oxide of Hf or Zr could be checked. Other temperatures are nearly unchecked, and the cold values can be much lower still, as Si₃N₄'s was at 100 K.", "at_300_k_w_per_m_k": 0.949, "along_x_y_and_z_at_300_k_w_per_m_k": [0.906, 0.953, 0.988], "by_temperature_w_per_m_k": {"100 K": 0.447, "150 K": 0.635, "200 K": 0.775, "250 K": 0.876, "300 K": 0.949, "400 K": 1.04, "500 K": 1.09, "600 K": 1.12}}, "dielectric_response": {"method": "Perturbation theory in r²SCAN+rVV10 by our DFT code, on a shifted 2×2×2 mesh, with the ions' part from the harmonic modes at Γ. One soft mode can dominate that part in a cell.", "known_error": "These weren't themselves checked against measurements. In 356 oxide cells both constants were a median 2% above those of a method in VASP, whose static constant erred by about 25% against measured oxides. That one was 1.6 to 1.8 times too high for five of nine films with much La or Zr, and only 0.4 to 0.6 of the four highest measured constants, those of Nb₂O₅, SrTa₂O₆, LaLuO₃ and a bismuth borate.", "electronic_dielectric_constant": 4.84, "static_dielectric_constant": 27.5, "mean_born_charges_e": {"Hf": 5.19, "O": -2.57, "Ta": 6.11, "Zr": 5.27}}, "run_times": ["r²SCAN+rVV10 relaxation, perturbation theory with a field and Allen–Feldman sums in our DFT code (97 atoms): 552 s on 16 vCPUs (AMD EPYC)."]}